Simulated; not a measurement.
{"material": "Pnma GeSe(001) on Pnma YF₃(010)", "family": "junctions of semiconductors and insulators", "design": {"substrate": "YF3", "film": "GeSe", "fit": 1}, "method": "One abrupt interface between two stoichiometric slabs in vacuum, at 0 K, with the film strained to the substrate. Indices are on the axes of each space group's standard setting. Each crystal was relaxed beforehand in r²SCAN+rVV10 in VASP. The learned potential PET-MAD ranked its faces and endings, and with D3 chose the arrangement, and but for magnetic metals and some other magnets set the film's thinning and inner displacements and each slab's far face, which DFT holds as they are. r²SCAN+rVV10 in our DFT code (PAW, 480 eV, dipole correction) relaxed up to 6 Å on each side of the interface, and the same atoms of each slab alone, for up to three pairs of endings. The values are those of the pair with the highest work of separation less the cost of its two cuts, which is the potential's less what the bare slabs gain in DFT. Band edges are those of the unstrained bulk crystals in HSE06, plus any spin–orbit shift from r²SCAN in VASP, lined up by the atoms' potentials in each slab's middle, and followed to the interface along any field there.", "check_against_measurements": {"summary": "The valence offsets were compared with published measurements on 103 pairs, whatever face was measured, and the conduction offsets on 40, many of them derived from measured gaps. They were 0.91 and 0.93 eV off (root mean square). Half of the valence offsets were within 0.38 eV, but 19 missed by over 1 eV, and the worst by 3.9 eV. Sorted afterwards, those with a face that is said to be made neutral by a partly filled plane, or with a warning of a field, did no better than predicting no change, and those with a gap of over 6 eV were about 1.2 eV off. The work and the dipole are unchecked. About a fifth of the library was added after this comparison: most of its magnets, ordered alloys and semimetals, every crystal of over 24 atoms, and those with Pr, Nd or a noble gas.", "properties": {"valence offset": {"bar": "missed, with a mean error in a change of 0.92 eV, against a bar of 0.35 and 1.76 for predicting no change", "least_change_taken_as_resolved": "0.95 eV"}, "conduction offset": {"bar": "missed, with a mean error in a change of 0.70 eV, against a bar of 0.35 and 1.42 for predicting no change", "least_change_taken_as_resolved": "0.95 eV"}}}, "warnings": ["Nothing tests how far the two crystals would react in time, or whether this interface could be grown. Other faces, endings or oxygen contents can give very different values."], "caution": "Some of these results are doubtful; see the notes after them.", "substrate": {"formula": "YF3", "space_group": "Pnma", "lattice_lengths_A": [6.37, 6.835, 4.34], "face": "(010)", "cells_in_the_ending": 1, "outer_planes_before_relaxing": "F₂, Y₂F₂ at 1.3 Å, F₂ at 2.6 Å", "on_the_relaxed_bare_face": "each element's outermost atom lies at a depth of 0.0 Å for F and 1.3 Å for Y", "hse06_gap_eV": 10.31, "r2scan_rvv10_gap_without_spin_orbit_coupling_eV": 8.72, "spin_orbit_coupling_included": true, "bare_ionisation_energy_eV": 10.79, "bare_electron_affinity_eV": 0.48}, "film": {"formula": "GeSe", "space_group": "Pnma", "lattice_lengths_A": [10.904, 3.785, 4.571], "face": "(001)", "cells_in_the_ending": 1, "outer_planes_before_relaxing": "Ge, Se₂ at 1.8 Å, Ge at 2.3 Å", "on_the_relaxed_bare_face": "each element's outermost atom lies at a depth of 0.0 Å for Ge and 1.3 Å for Se", "note": "The lattice lengths are the unstrained crystal's, and the bare levels the strained film's.", "hse06_gap_eV": 1.33, "r2scan_rvv10_gap_without_spin_orbit_coupling_eV": 1.04, "spin_orbit_coupling_included": true, "bare_ionisation_energy_eV": 4.85, "bare_electron_affinity_eV": 3.51}, "fit": "2 cells of GeSe(001) on 3 of YF₃(010), with [010] along [101], in 82.9 Å² and 224 atoms; the film is strained by +2.6% and −2.1% in the plane and −0.8% along its normal", "values": {"valence_offset_eV": 5.55, "conduction_offset_eV": -3.44, "work_of_separation_J_per_m2": 0.25, "shortest_distance_across_A": 2.8, "interface_dipole_eV": -0.4, "alignment": "straddling (type I), with the lower conduction edge in GeSe and the higher valence edge in GeSe"}, "standard_errors": {}, "definitions": {"valence_offset_eV": "The film's valence edge less the substrate's.", "conduction_offset_eV": "The film's conduction edge less the substrate's.", "work_of_separation_J_per_m2": "The energy to part the interface into two relaxed slabs, with the film still strained.", "shortest_distance_across_A": "The shortest distance between an atom of the substrate and one of the film.", "interface_dipole_eV": "How far joining raises the film's levels against the substrate's, from where a common vacuum level puts them."}, "search": ["the learned potential PET-MAD, with D3's dispersion, relaxed 32 placings, and has a work of separation of 0.26 J/m² for this one", "YF₃ ends, before relaxing and in one cell of its face, in F₂, Y₂F₂ at 1.3 Å, F₂ at 2.6 Å", "GeSe ends, before relaxing and in one cell of its face, in Ge, Se₂ at 1.8 Å, Ge at 2.3 Å"], "other_endings": [], "bonding": "shortest distance across 2.80 Å (Ge–F, the film's atom first); contacts within 1.17 times their covalent radii and 0.7 Å of both atoms' shortest: Ge–Y 2.4 per nm² at 3.13–3.14 Å", "structure": {"cell_A": [[4.34, 6.37, 0.0], [-8.679, 6.37, 0.0], [0.0, 0.0, 57.6]], "symbols": "F F Y Y F F F F F F Y Y F F F F F F Y Y F F F F F F Y Y F F F F F F Y Y F F F F F F Y Y F F F F F F Y Y F F F F F F Y Y F F F F F F Y Y F F F F F F Y Y F F F F F F Y Y F F F F F F Y Y F F F F F F Y Y F F F F F F Y Y F F F F F F Y Y F F F F F F Y Y F F F F F F Y Y F F F F F F Y Y F F F F Ge Se Se Ge Ge Se Se Ge Ge Se Se Ge Ge Se Se Ge Ge Se Se Ge Ge Se Se Ge Ge Se Se Ge Ge Se Se Ge Ge Se Se Ge Ge Se Se Ge Ge Se Se Ge Ge Se Se Ge Ge Se Se Ge Ge Se Se Ge Ge Se Se Ge Ge Se Se Ge Ge Se Se Ge Ge Se Se Ge Ge Se Se Ge Ge Se Se Ge", "substrate_atoms": 144, "positions_from_the_learned_potential_A": [[-1.57, 10.56, 6.6], [-0.6, 7.38, 6.6], [-4.68, 5.56, 7.87], [-1.83, 8.74, 7.87], [-3.89, 9.69, 7.82], [-2.61, 6.5, 7.82], [-0.55, 7.42, 9.18], [-1.62, 10.61, 9.19], [-3.82, 11.7, 10.02], [-2.69, 8.51, 10.02], [-4.07, 7.21, 11.31], [-2.45, 10.39, 11.31], [-0.37, 9.42, 11.32], [-6.14, 6.23, 11.32], [-2.68, 8.5, 12.6], [-3.83, 11.68, 12.6], [-1.66, 10.61, 13.46], [-0.51, 7.43, 13.46], [-4.61, 5.54, 14.74], [-1.9, 8.72, 14.74], [-3.97, 9.69, 14.74], [-2.54, 6.5, 14.74], [-0.51, 7.43, 16.02], [-1.66, 10.61, 16.02], [-3.83, 11.68, 16.88], [-2.68, 8.5, 16.88], [-4.07, 7.2, 18.16], [-2.44, 10.39, 18.16], [-0.37, 9.42, 18.16], [-6.14, 6.24, 18.16], [-2.68, 8.5, 19.43], [-3.83, 11.68, 19.43], [-1.66, 10.61, 20.3], [-0.51, 7.43, 20.3], [-4.61, 5.53, 21.57], [-1.9, 8.71, 21.56], [-3.98, 9.68, 21.59], [-2.53, 6.49, 21.59], [-0.5, 7.43, 22.87], [-1.66, 10.59, 22.87], [-3.8, 11.68, 23.71], [-2.71, 8.47, 23.7], [-4.01, 7.17, 25.02], [-2.52, 10.33, 24.99], [-0.44, 9.43, 25.08], [-6.07, 6.19, 25.08], [-2.77, 8.53, 26.29], [-3.75, 11.64, 26.29], [2.77, 4.19, 6.6], [-4.94, 7.38, 6.6], [-4.68, 11.93, 7.87], [-6.17, 8.74, 7.87], [0.45, 3.32, 7.82], [-6.95, 6.5, 7.82], [-4.89, 7.42, 9.18], [2.72, 4.24, 9.19], [0.52, 5.33, 10.02], [-7.03, 8.51, 10.02], [0.27, 0.84, 11.31], [1.89, 4.02, 11.31], [-4.71, 9.42, 11.32], [2.54, 6.23, 11.32], [-7.02, 8.5, 12.6], [0.51, 5.31, 12.6], [2.68, 4.24, 13.46], [-4.85, 7.43, 13.46], [-4.61, 11.91, 14.74], [-6.24, 8.72, 14.74], [0.37, 3.32, 14.74], [-6.88, 6.5, 14.74], [-4.85, 7.43, 16.02], [2.68, 4.24, 16.02], [0.51, 5.31, 16.88], [-7.02, 8.5, 16.88], [0.27, 0.83, 18.16], [1.9, 4.02, 18.16], [-4.71, 9.42, 18.16], [2.54, 6.24, 18.16], [-7.02, 8.5, 19.43], [0.51, 5.31, 19.43], [2.68, 4.24, 20.3], [-4.85, 7.43, 20.3], [-4.61, 11.9, 21.56], [-6.24, 8.71, 21.57], [0.37, 3.32, 21.58], [-6.88, 6.5, 21.58], [-4.87, 7.4, 22.89], [2.68, 4.24, 22.88], [0.54, 5.33, 23.72], [-7.07, 8.51, 23.71], [0.35, 0.79, 25.01], [1.84, 4.02, 25.01], [-4.76, 9.42, 25.02], [2.59, 6.24, 25.1], [-6.95, 8.48, 26.25], [0.47, 5.43, 26.29], [-1.57, 4.19, 6.6], [-0.6, 1.01, 6.6], [-0.34, 5.56, 7.87], [-1.83, 2.38, 7.87], [-3.89, 3.32, 7.82], [1.73, 6.5, 7.82], [-0.55, 1.05, 9.18], [-1.62, 4.24, 9.19], [-3.82, 5.33, 10.02], [-2.69, 2.14, 10.02], [0.27, 7.21, 11.31], [-2.45, 4.02, 11.31], [-0.37, 3.05, 11.32], [-1.8, 6.23, 11.32], [-2.68, 2.13, 12.6], [-3.83, 5.31, 12.6], [-1.66, 4.24, 13.46], [-0.51, 1.06, 13.46], [-0.27, 5.54, 14.74], [-1.9, 2.35, 14.74], [-3.97, 3.32, 14.74], [1.8, 6.5, 14.74], [-0.51, 1.06, 16.02], [-1.66, 4.24, 16.02], [-3.83, 5.31, 16.88], [-2.68, 2.13, 16.88], [0.27, 7.2, 18.16], [-2.44, 4.02, 18.16], [-0.37, 3.05, 18.16], [-1.8, 6.24, 18.16], [-2.68, 2.13, 19.43], [-3.83, 5.31, 19.43], [-1.66, 4.24, 20.3], [-0.51, 1.06, 20.3], [-0.27, 5.53, 21.57], [-1.9, 2.35, 21.57], [-3.96, 3.32, 21.59], [1.8, 6.51, 21.58], [-0.53, 1.04, 22.89], [-1.63, 4.22, 22.9], [-3.8, 5.3, 23.73], [-2.69, 2.14, 23.74], [0.32, 7.21, 25.01], [-2.49, 4.01, 25.04], [-0.41, 3.06, 25.15], [-1.75, 6.26, 25.03], [-2.8, 2.21, 26.35], [-3.71, 5.37, 26.33], [-4.32, 4.23, 51.0], [-4.07, 6.41, 49.66], [-2.53, 2.94, 49.72], [-6.15, 7.87, 49.16], [-1.77, 4.74, 48.06], [-6.98, 6.11, 47.51], [0.25, 3.32, 47.42], [-4.9, 4.7, 46.88], [-0.61, 1.58, 45.74], [-4.08, 6.47, 45.21], [-2.66, 2.96, 45.09], [-6.12, 7.87, 44.63], [-1.78, 4.69, 43.4], [-7.0, 6.15, 42.93], [0.26, 3.28, 42.82], [-4.95, 4.74, 42.36], [-0.61, 1.56, 41.13], [-4.08, 6.47, 40.67], [-2.66, 2.96, 40.56], [-6.12, 7.87, 40.1], [-1.78, 4.69, 38.87], [-7.0, 6.15, 38.4], [0.26, 3.28, 38.29], [-4.95, 4.74, 37.83], [-0.61, 1.56, 36.6], [-4.08, 6.47, 36.14], [-2.66, 2.96, 36.03], [-6.12, 7.87, 35.56], [-1.78, 4.69, 34.33], [-7.0, 6.15, 33.87], [0.25, 3.28, 33.78], [-4.94, 4.76, 33.23], [-0.57, 1.53, 32.08], [-4.09, 6.49, 31.54], [-2.65, 2.93, 31.39], [-6.12, 7.93, 30.96], [-1.79, 4.68, 29.73], [-6.87, 6.17, 29.26], [0.32, 3.24, 29.34], [-0.05, 1.06, 28.1], [-2.15, 7.41, 51.0], [-1.9, 9.59, 49.66], [-0.36, 6.13, 49.72], [-3.98, 11.06, 49.16], [0.4, 7.92, 48.06], [-4.81, 9.29, 47.51], [2.42, 6.5, 47.42], [-2.73, 7.88, 46.88], [1.56, 4.77, 45.74], [-1.91, 9.65, 45.21], [-0.49, 6.15, 45.09], [-3.95, 11.06, 44.63], [0.39, 7.87, 43.4], [-4.83, 9.33, 42.93], [2.43, 6.47, 42.82], [-2.78, 7.93, 42.36], [1.56, 4.75, 41.13], [-1.91, 9.65, 40.67], [-0.49, 6.15, 40.56], [-3.95, 11.06, 40.1], [0.39, 7.87, 38.87], [-4.83, 9.33, 38.4], [2.43, 6.47, 38.29], [-2.78, 7.93, 37.83], [1.56, 4.75, 36.6], [-1.91, 9.65, 36.14], [-0.49, 6.15, 36.03], [-3.95, 11.06, 35.56], [0.39, 7.87, 34.33], [-4.83, 9.33, 33.87], [2.42, 6.47, 33.76], [-2.78, 7.94, 33.22], [1.58, 4.7, 32.09], [-1.88, 9.68, 31.55], [-0.5, 6.11, 31.43], [-3.9, 11.1, 30.96], [0.38, 7.83, 29.74], [-4.65, 9.28, 29.32], [2.47, 6.37, 29.47], [2.3, 4.24, 28.1]], "relaxed_positions_A": [[-1.57, 10.56, 6.6], [-0.6, 7.38, 6.6], [-4.68, 5.56, 7.87], [-1.83, 8.74, 7.87], [-3.89, 9.69, 7.82], [-2.61, 6.5, 7.82], [-0.55, 7.42, 9.18], [-1.62, 10.61, 9.19], [-3.82, 11.7, 10.02], [-2.69, 8.51, 10.02], [-4.07, 7.21, 11.31], [-2.45, 10.39, 11.31], [-0.37, 9.42, 11.32], [-6.14, 6.23, 11.32], [-2.68, 8.5, 12.6], [-3.83, 11.68, 12.6], [-1.66, 10.61, 13.46], [-0.51, 7.43, 13.46], [-4.61, 5.54, 14.74], [-1.9, 8.72, 14.74], [-3.97, 9.69, 14.74], [-2.54, 6.5, 14.74], [-0.51, 7.43, 16.02], [-1.66, 10.61, 16.02], [-3.83, 11.68, 16.88], [-2.68, 8.5, 16.88], [-4.07, 7.2, 18.16], [-2.44, 10.39, 18.16], [-0.37, 9.42, 18.16], [-6.14, 6.24, 18.16], [-2.68, 8.5, 19.43], [-3.83, 11.68, 19.43], [-1.66, 10.61, 20.3], [-0.51, 7.43, 20.3], [-4.62, 5.53, 21.58], [-1.89, 8.72, 21.57], [-3.97, 9.69, 21.57], [-2.54, 6.5, 21.57], [-0.51, 7.43, 22.86], [-1.65, 10.59, 22.86], [-3.8, 11.68, 23.68], [-2.72, 8.47, 23.68], [-4.01, 7.16, 25.01], [-2.53, 10.32, 24.98], [-0.45, 9.42, 25.05], [-6.07, 6.18, 25.05], [-2.77, 8.52, 26.26], [-3.76, 11.64, 26.25], [2.77, 4.19, 6.6], [-4.94, 7.38, 6.6], [-4.68, 11.93, 7.87], [-6.17, 8.74, 7.87], [0.45, 3.32, 7.82], [-6.95, 6.5, 7.82], [-4.89, 7.42, 9.18], [2.72, 4.24, 9.19], [0.52, 5.33, 10.02], [-7.03, 8.51, 10.02], [0.27, 0.84, 11.31], [1.89, 4.02, 11.31], [-4.71, 9.42, 11.32], [2.54, 6.23, 11.32], [-7.02, 8.5, 12.6], [0.51, 5.31, 12.6], [2.68, 4.24, 13.46], [-4.85, 7.43, 13.46], [-4.61, 11.91, 14.74], [-6.24, 8.72, 14.74], [0.37, 3.32, 14.74], [-6.88, 6.5, 14.74], [-4.85, 7.43, 16.02], [2.68, 4.24, 16.02], [0.51, 5.31, 16.88], [-7.02, 8.5, 16.88], [0.27, 0.83, 18.16], [1.9, 4.02, 18.16], [-4.71, 9.42, 18.16], [2.54, 6.24, 18.16], [-7.02, 8.5, 19.43], [0.51, 5.31, 19.43], [2.68, 4.24, 20.3], [-4.85, 7.43, 20.3], [-4.62, 11.91, 21.57], [-6.23, 8.72, 21.58], [0.37, 3.32, 21.56], [-6.89, 6.51, 21.57], [-4.88, 7.4, 22.88], [2.68, 4.24, 22.87], [0.55, 5.33, 23.69], [-7.08, 8.51, 23.68], [0.35, 0.78, 25.0], [1.83, 4.01, 25.0], [-4.77, 9.41, 24.99], [2.59, 6.24, 25.07], [-6.95, 8.48, 26.21], [0.46, 5.4, 26.24], [-1.57, 4.19, 6.6], [-0.6, 1.01, 6.6], [-0.34, 5.56, 7.87], [-1.83, 2.38, 7.87], [-3.89, 3.32, 7.82], [1.73, 6.5, 7.82], [-0.55, 1.05, 9.18], [-1.62, 4.24, 9.19], [-3.82, 5.33, 10.02], [-2.69, 2.14, 10.02], [0.27, 7.21, 11.31], [-2.45, 4.02, 11.31], [-0.37, 3.05, 11.32], [-1.8, 6.23, 11.32], [-2.68, 2.13, 12.6], [-3.83, 5.31, 12.6], [-1.66, 4.24, 13.46], [-0.51, 1.06, 13.46], [-0.27, 5.54, 14.74], [-1.9, 2.35, 14.74], [-3.97, 3.32, 14.74], [1.8, 6.5, 14.74], [-0.51, 1.06, 16.02], [-1.66, 4.24, 16.02], [-3.83, 5.31, 16.88], [-2.68, 2.13, 16.88], [0.27, 7.2, 18.16], [-2.44, 4.02, 18.16], [-0.37, 3.05, 18.16], [-1.8, 6.24, 18.16], [-2.68, 2.13, 19.43], [-3.83, 5.31, 19.43], [-1.66, 4.24, 20.3], [-0.51, 1.06, 20.3], [-0.28, 5.54, 21.57], [-1.89, 2.36, 21.58], [-3.96, 3.33, 21.57], [1.79, 6.51, 21.56], [-0.54, 1.04, 22.88], [-1.63, 4.23, 22.88], [-3.79, 5.3, 23.7], [-2.7, 2.15, 23.71], [0.32, 7.2, 24.99], [-2.49, 4.0, 25.02], [-0.41, 3.04, 25.11], [-1.75, 6.26, 25.01], [-2.79, 2.2, 26.3], [-3.71, 5.35, 26.29], [-4.3, 4.24, 50.95], [-4.04, 6.42, 49.61], [-2.5, 2.96, 49.67], [-6.13, 7.89, 49.1], [-1.75, 4.75, 48.0], [-6.95, 6.13, 47.46], [0.27, 3.34, 47.36], [-4.87, 4.72, 46.82], [-0.59, 1.6, 45.68], [-4.06, 6.49, 45.15], [-2.63, 2.98, 45.04], [-6.1, 7.89, 44.57], [-1.76, 4.7, 43.35], [-6.97, 6.17, 42.88], [0.28, 3.3, 42.77], [-4.93, 4.76, 42.31], [-0.59, 1.58, 41.08], [-4.06, 6.49, 40.62], [-2.63, 2.98, 40.5], [-6.1, 7.89, 40.04], [-1.76, 4.7, 38.81], [-6.97, 6.17, 38.35], [0.28, 3.3, 38.23], [-4.93, 4.76, 37.78], [-0.59, 1.58, 36.54], [-4.06, 6.49, 36.09], [-2.63, 2.98, 35.97], [-6.1, 7.89, 35.51], [-1.76, 4.7, 34.28], [-6.97, 6.17, 33.82], [0.27, 3.28, 33.72], [-4.92, 4.76, 33.19], [-0.54, 1.52, 32.04], [-4.08, 6.49, 31.48], [-2.64, 2.96, 31.4], [-6.11, 7.93, 30.94], [-1.78, 4.71, 29.74], [-6.87, 6.18, 29.22], [0.34, 3.24, 29.36], [-0.07, 1.08, 28.09], [-2.13, 7.43, 50.95], [-1.87, 9.61, 49.61], [-0.33, 6.14, 49.67], [-3.96, 11.07, 49.1], [0.42, 7.94, 48.0], [-4.78, 9.31, 47.46], [2.44, 6.52, 47.36], [-2.7, 7.9, 46.82], [1.58, 4.78, 45.68], [-1.89, 9.67, 45.15], [-0.46, 6.16, 45.04], [-3.93, 11.08, 44.57], [0.41, 7.89, 43.35], [-4.8, 9.35, 42.88], [2.45, 6.49, 42.77], [-2.76, 7.95, 42.31], [1.58, 4.76, 41.08], [-1.89, 9.67, 40.62], [-0.46, 6.16, 40.5], [-3.93, 11.08, 40.04], [0.41, 7.89, 38.81], [-4.8, 9.35, 38.35], [2.45, 6.49, 38.23], [-2.76, 7.95, 37.78], [1.58, 4.76, 36.54], [-1.89, 9.67, 36.09], [-0.46, 6.16, 35.97], [-3.93, 11.08, 35.51], [0.41, 7.89, 34.28], [-4.8, 9.35, 33.82], [2.44, 6.47, 33.71], [-2.76, 7.94, 33.17], [1.61, 4.7, 32.04], [-1.87, 9.69, 31.49], [-0.49, 6.13, 31.45], [-3.89, 11.12, 30.94], [0.37, 7.86, 29.75], [-4.63, 9.29, 29.29], [2.47, 6.37, 29.49], [2.31, 4.25, 28.09]], "largest_force_eV_per_A": 0.072}, "notes_on_the_results": {"warnings": ["The calculated cell of GeSe differs in shape from its measured one by over 5%, so the fit and the strains may not be the real crystal's."]}, "run_times": ["structure search with the learned potential PET-MAD and D3 (224 atoms): 579 s on 16 vCPUs (AMD EPYC).", "r²SCAN+rVV10 potentials and edges of a bulk crystal in our DFT code, 2 runs (8 to 16 atoms): 5 to 7 s each on 16 vCPUs (AMD EPYC).", "HSE06 band edges of a bulk crystal in our DFT code, 2 runs (8 to 16 atoms): 9 to 10 s each on 16 vCPUs (AMD EPYC, Intel Xeon).", "r²SCAN+rVV10 relaxation of a slab in our DFT code, 3 runs (80 to 224 atoms): 70 to 793 s each on 16 vCPUs (AMD EPYC).", "r²SCAN+rVV10 single point of a slab in our DFT code, 3 runs (80 to 224 atoms): 55 to 297 s each on 16 vCPUs (AMD EPYC)."]}